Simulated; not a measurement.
{"formula": "AuCr3O8", "space_group": "C2/m", "property": "Mössbauer parameters", "of": {"nucleus": "197Au"}, "method": {"name": "r²SCAN", "program": "dft", "known_error": "Those of linear gold(I) were 11 to 38% too small, and those of square-planar gold(III) up to 1.9 mm/s off, most of all where the measured one is near zero. These runs use the DFT code's usual PAW data, as the ground state did."}, "notes": ["The hyperfine field rests on the calculated magnetic order, leaves out its orbital and dipolar parts, which can be as large, and isn't given as a value. It has hardly been tested at this nucleus, and may be several times off.", "Spin–orbit coupling is left out, which can move the gradients at and beside Au. In our tests it moved some heavy elements' by next to nothing, and Bi's in Bi₂Se₃ by over half.", "The gradients are those of the magnetic state, whose order, uneven filling of the orbitals or slight distortion can give a site a gradient or an asymmetry that the structure's symmetry forbids.", "The remaining notes are on the crystal's structure and ground state.", "In our tests on oxides, the gap in r²SCAN with a U missed measured ones by 0.5 eV on average, and was about as often too wide as too narrow.", "With spin–orbit coupling a gap in r²SCAN+U is usually too narrow, so it needn't be nearer the real one than the gap without.", "r²SCAN+U can choose the wrong magnetic order, or give one to a crystal that really has none."], "values": {"sites": {"Au": {"isomer_shift_mm_per_s": null, "quadrupole_splitting_mm_per_s": -3.27, "Vzz_1e21_V_per_m2": -30.5, "asymmetry": 0.29, "Vzz_axis": "towards a neighbouring O", "contact_hyperfine_field_T": null}}}, "structure": {"cell": {"a": 8.612, "b": 5.435, "c": 7.961, "beta": 99.88}, "sites": [["Au", "2a", 0, 0, 0], ["Cr", "2c", 0, 0, 0.5], ["Cr", "4i", 0.3262, 0, 0.3013], ["O", "4i", 0.2108, 0, 0.4432], ["O", "4i", 0.2243, 0, 0.1069], ["O", "8j", 0.0609, 0.2509, 0.6744]], "relaxed_in": "r²SCAN+U (U = 1 eV on Cr)", "starting_structure": "a calculated one from the Materials Project"}, "ground_state": {"method": "r²SCAN+U", "program": "dft", "energy_above_hull_meV_per_atom": 60, "magnetic_order": "antiferromagnetic"}, "notes_on_the_results": {"notes": ["The parameters are for atoms at rest. Velocities are for the γ ray of 77.3 keV. They are calculated without the U, on the structure and in the magnetic order that r²SCAN+U gave. The splitting has the sign of eQVzz, for the ground level's tabulated quadrupole moment Q of +547 mb (Stone, IAEA, INDC(NDS)-0833, 2021).", "At Au the isomer shift comes out as −0.99 mm/s.", "At Au the calculation gives a contact hyperfine field of size 4.9 T.", "By Löwdin's projections in the DFT code, Au's d orbitals hold 9.47 electrons, and dxy + dx²−y² − (dxz + dyz)/2 − dz² is +0.42, with z along the axis of Vzz. These counts move charge from anions to cations, so they compare only between sites with like neighbours, and to about 0.03 electron. A positive imbalance makes Vzz more positive, but uneven p orbitals, which aren't counted, often outweigh it.", "The isomer shift is against a source in Pt, from the density at the nucleus by a straight line that is fitted to the measured shifts of 12 sites. It misses those by nearly a fifth of their range, so the shift isn't given as a value."]}, "run_times": {"this_property": ["r²SCAN single point with electric field gradients (24 atoms, 112 k-points, spin-polarised): 81 s on 16 vCPUs (Intel Xeon).", "r²SCAN single point, 2 runs (24 atoms, spin-polarised): 7 s (30 k-points) and 18 s (112 k-points) on 16 vCPUs (AMD EPYC).", "r²SCAN single point (24 atoms, 112 k-points, spin-polarised): 39 s on 16 vCPUs (AMD EPYC).", "Together these used 39 vCPU-minutes."]}}